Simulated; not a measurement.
{"formula": "Ca3BiN", "space_group": "Pm-3m", "property": "point defect", "of": {"defect": "N vacancy"}, "method": {"name": "HSE06 supercell at one k-point, with the atoms held where r²SCAN left them after a search in PBEsol, and corrected for its size", "program": "VASP 6.6.1, with our DFT code for the band gap and the permittivities, our DFT code for the step to the valence-band top, and pydefect 0.10.1 for the correction", "known_error": "Seven anion vacancies' levels were 0.5 eV from measured ones on average. Any check of this hybrid's levels against measurement, here or in the notes, used r²SCAN's step from the supercell's highest filled level to the valence-band top. None was repeated with the hybrid's own step, which is used here. That step is calculated in our DFT code, and is taken to be the same in VASP."}, "notes": ["Charges from +3 to +1 were calculated, in a supercell of 50 atoms whose images lie 10.9 Å apart. There, at one mean-value k-point, away from Γ, VASP relaxed five defect structures with PBEsol, and then, with r²SCAN, the best at each charge that the defect held. A relaxation stops, often at its first step in the second functional, once it is predicted to gain under 4 meV more in the first or 8 meV in the second, and that gain is counted. One that runs out of steps may have up to 50 meV left. The size correction (after Kumagai and Oba) uses a static permittivity of 24.", "A shallow level's depth isn't the hybrid's own, since the model takes its mass and permittivity from the study in r²SCAN.", "The remaining notes are on the crystal's structure and ground state.", "The ground state's two gaps alone don't show whether spin–orbit coupling has inverted the bands.", "Without spin–orbit coupling, the gap in r²SCAN of a compound of Pb, Bi or Po can be far wider than the real one, as it is in PbTe and Bi₂Te₃.", "With spin–orbit coupling a gap in r²SCAN is usually too narrow, unless the bands are inverted, so it needn't be nearer the real one than the gap without."], "caution": "Some of these results are doubtful; see the notes after them.", "values": {"host_band_gap_eV": 1.05, "stable_charges": [2, 1, 0], "further_charges_may_be_stable": true, "transition_levels": [{"charges": "+2/+1", "above_valence_band_eV": 0.37, "below_conduction_band_eV": 0.68}, {"charges": "+1/0", "above_valence_band_eV": 1.05, "below_conduction_band_eV": 0.0, "kind": "shallow donor"}]}, "structure": {"cell": {"a": 4.885}, "sites": [["Ca", "3c", 0, 0.5, 0.5], ["Bi", "1a", 0, 0, 0], ["N", "1b", 0.5, 0.5, 0.5]], "relaxed_in": "r²SCAN", "starting_structure": "a measured one from the Crystallography Open Database"}, "ground_state": {"method": "r²SCAN", "program": "our DFT code", "energy_above_hull_meV_per_atom": 0, "magnetic_order": "none"}, "notes_on_the_results": {"notes": ["VASP then ran HSE06 on two of the defect's structures and on the perfect cell, with the atoms held. Those are the states that were stable in r²SCAN or might become so, and the hybrid hasn't tested any other charge. The valence-band top is the perfect cell's highest level, moved by HSE06's own step from its k-point to the true top, and the gap of 1.1 eV is HSE06's by our DFT code. These values leave out spin–orbit coupling, which narrows the ground state's gap by 0.34 eV. The step from the perfect cell's highest filled level to the valence-band top is 0.53 eV, by two HSE06 runs in our DFT code on r²SCAN's structures: the perfect supercell at its one k-point, and the crystal's own cell on a k-mesh. Having only one k-point shifts that level, usually downwards through the exact exchange, and counting the step from it cancels that error.", "As the Fermi level rises through the gap, the defect's charge goes from +2 to +1, then 0. (+2/+1) lies 0.37 eV above the valence-band top and 0.68 eV below the conduction-band bottom. (+1/0) is shallow: no supercell had that charge, and a hydrogen-like model with a calculated band mass of 0.32 free-electron masses binds it by under 0.01 eV. No negative state was found to be stable in the gap.", "Counting from the valence-band top, the study from r²SCAN's energies, in the same gap, has (+2/+1) at 0.52 eV; (+1/0) shallow, under 0.01 eV from the conduction-band bottom by a hydrogen-like model.", "At a charge of +2, with one unpaired electron and 70% of the atoms' spin on six Ca and two Bi, its 6 nearest Ca (at first 2.44 Å away) move about 0.15 Å outwards. At a charge of +1, its 6 nearest Ca (at first 2.44 Å away) move about 0.1 Å outwards.", "No run was made at a charge of 0, so a deeper state there isn't ruled out. No run was made at a negative charge, since the search stops where PBEsol shows no level of the defect's own for more electrons, so such a state isn't ruled out."]}, "run_times": {"this_property": ["Our DFT code, HSE06 single point (5 atoms, 128 k-points): 8 s on 16 vCPUs (AMD EPYC).", "Our DFT code, r²SCAN single point with band energies (5 atoms, 256 k-points, bands at 4 k-points): 8 s on 4 vCPUs (Intel Xeon).", "Our DFT code, r²SCAN DFPT Γ-point phonons, permittivity and Born charges with their ground state (5 atoms, 500 k-points, 2,916-point k-mesh for the density and further k-points of its own for the field's response): 59 s on 4 vCPUs (AMD EPYC 9R45).", "pydefect, finite-size charge corrections, 10 runs: 2 to 4 s each on 4 vCPUs, summing to 24 s.", "Our DFT code, HSE06 single point of the perfect supercell for the step to the valence-band top (50 atoms, 1 k-point): 37 s on 16 vCPUs (Intel Xeon).", "Our DFT code, HSE06 single point with band edges for the step to the valence-band top (5 atoms, 125 k-points): 11 s on 16 vCPUs (Intel Xeon).", "Its runs, timed or not, include those on the perfect crystal, and the semilocal search for the defect's structures."]}}